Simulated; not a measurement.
{"material": "Fd-3m LaRu₂(111) on Im-3m Nb(110)", "family": "joints between two conductors", "design": {"substrate": "Nb", "film": "LaRu2", "fit": 1}, "method": "One abrupt interface between two stoichiometric slabs in vacuum, at 0 K, with the film strained to the substrate. Indices are on the axes of each space group's standard setting. Each crystal was relaxed beforehand in r²SCAN+rVV10 in VASP. The learned potential PET-MAD ranked its faces and endings, and with D3 chose the arrangement, and but for magnetic metals and some other magnets set the film's thinning and inner displacements and each slab's far face, which DFT holds as they are. r²SCAN+rVV10 in our DFT code (PAW, 480 eV, dipole correction) relaxed up to 6 Å on each side of the interface, and the same atoms of each slab alone, for up to three pairs of endings. The values are those of the pair with the highest work of separation less the cost of its two cuts, which is the potential's less what the bare slabs gain in DFT.", "check_against_measurements": {"summary": "The works were compared with published values for 30 pairs. The 6 pairs of solid elements, whose values rest on estimated surface energies, were 0.27 J/m² off (root mean square), but the 24 of a metal on a carbide, nitride or boride, mostly measured as liquid drops and then raised by 28% (the median by which the solid metals' calculated surface energies exceed their liquids' measured surface tensions), were 1.3 J/m² too high on average, and their differences hardly beat predicting none (1.15 against 1.26 J/m²). The work functions of 41 faces, nearly all of elements, were 0.31 eV off, and 0.11 eV too low on average. Works between other compounds, and the distance, are unchecked. About a fifth of the library was added after this comparison: most of its magnets, ordered alloys and semimetals, every crystal of over 24 atoms, and those with Pr, Nd or a noble gas.", "properties": {"work of separation": {"bar": "missed, with an error in a change of 1.18 J/m², against a bar of 0.45 and 1.44 for predicting no change", "least_change_taken_as_resolved": "1.45 J/m²"}, "contact potential": {"bar": "missed, with an error in a change of 0.41 eV, against a bar of 0.30 and 0.82 for predicting no change", "least_change_taken_as_resolved": "0.45 eV"}}}, "warnings": ["Nothing tests how far the two crystals would react in time, or whether this interface could be grown. Other faces, endings or oxygen contents can give very different values."], "caution": "Some of these results are doubtful; see the notes after them.", "substrate": {"formula": "Nb", "space_group": "Im-3m", "lattice_lengths_A": [3.294, 3.294, 3.294], "face": "(110)", "cells_in_the_ending": 1, "outer_planes_before_relaxing": "Nb, Nb at 2.3 Å", "bare_work_function_eV": 4.7}, "film": {"formula": "LaRu2", "space_group": "Fd-3m", "lattice_lengths_A": [7.657, 7.657, 7.657], "face": "(111)", "cells_in_the_ending": 1, "outer_planes_before_relaxing": "La, Ru₃ at 1.7 Å", "on_the_relaxed_bare_face": "each element's outermost atom lies at a depth of 0.0 Å for La and 1.5 Å for Ru", "note": "The lattice lengths are the unstrained crystal's, and the bare levels the strained film's.", "bare_work_function_eV": 2.08}, "fit": "3 cells of LaRu₂(111) on 10 of Nb(110), with [10-1] along [1-13], in 76.7 Å² and 104 atoms; the film is strained by +1.4% and −0.7% in the plane and −0.2% along its normal", "values": {"work_of_separation_J_per_m2": 3.32, "shortest_distance_across_A": 2.36, "contact_potential_eV": -2.62}, "standard_errors": {}, "definitions": {"work_of_separation_J_per_m2": "The energy to part the interface into two relaxed slabs, with the film still strained.", "shortest_distance_across_A": "The shortest distance between an atom of the substrate and one of the film.", "contact_potential_eV": "The film's work function less the substrate's, on the bare faces that join."}, "search": ["the learned potential PET-MAD, with D3's dispersion, relaxed 32 placings of 2 pairs of endings, and has a work of separation of 2.67 J/m² for this one", "LaRu₂ ends, before relaxing and in one cell of its face, in La, Ru₃ at 1.7 Å"], "other_endings": ["in the same DFT with LaRu₂ ending in Ru, La at 0.6 Å, Ru₃ at 2.2 Å, which ranks 0.34 J/m² behind: contact potential −1.87 eV and work of separation 2.98 J/m², with a bare work function of 2.83 eV for LaRu₂ and Ru–Nb nearest across (its joined cell's furthest atom, of La, moved 0.76 Å)"], "bonding": "shortest distance across 2.36 Å (Ru–Nb, the film's atom first); contacts within 1.17 times their covalent radii and 0.7 Å of both atoms' shortest: Ru–Nb 32.6 per nm² at 2.36–3.17 Å, La–Nb 1.3 per nm² at 3.26 Å", "structure": {"cell_A": [[0.951, 5.379, 0.0], [-14.264, 0.0, 0.0], [0.0, 0.0, 36.0]], "symbols": "Nb Nb Nb Nb Nb Nb Nb Nb Nb Nb Nb Nb Nb Nb Nb Nb Nb Nb Nb Nb Nb Nb Nb Nb Nb Nb Nb Nb Nb Nb Nb Nb Nb Nb Nb Nb Nb Nb Nb Nb Nb Nb Nb Nb Nb Nb Nb Nb Nb Nb Ru La Ru Ru Ru La Ru La Ru Ru Ru La Ru La Ru Ru Ru La Ru La Ru Ru Ru La Ru La Ru Ru Ru La Ru La Ru Ru Ru La Ru La Ru Ru Ru La Ru La Ru Ru Ru La Ru La Ru Ru Ru La", "substrate_atoms": 50, "positions_from_the_learned_potential_A": [[-10.46, 5.38, 6.52], [-10.46, 1.34, 8.74], [-11.41, -0.0, 11.09], [-10.52, 1.31, 13.4], [-10.48, 5.21, 15.85], [-12.37, 2.69, 6.52], [-11.41, 4.03, 8.74], [-12.36, 2.69, 11.09], [-11.47, 3.97, 13.45], [-12.38, 2.37, 15.59], [-7.61, 5.38, 6.52], [-7.61, 1.34, 8.74], [-8.56, -0.0, 11.09], [-7.6, 1.39, 13.35], [-8.57, 0.17, 15.49], [-9.51, 2.69, 6.52], [-8.56, 4.03, 8.74], [-9.51, 2.69, 11.09], [-8.61, 4.04, 13.4], [-9.59, 2.68, 15.79], [-4.76, 5.38, 6.52], [-4.76, 1.34, 8.74], [-5.71, -0.0, 11.09], [-4.74, 1.38, 13.43], [-5.72, 0.31, 15.95], [-6.66, 2.69, 6.52], [-5.71, 4.03, 8.74], [-6.66, 2.69, 11.09], [-5.64, 4.13, 13.42], [-6.74, 2.85, 15.65], [-1.9, 5.38, 6.52], [-1.9, 1.34, 8.74], [-2.85, -0.0, 11.09], [-1.88, 1.34, 13.46], [-2.79, 0.05, 15.74], [-3.81, 2.69, 6.52], [-2.86, 4.03, 8.74], [-3.8, 2.69, 11.09], [-2.8, 4.09, 13.39], [-3.78, 2.8, 15.6], [0.95, 5.38, 6.52], [-13.32, 1.34, 8.74], [0.0, 0.0, 11.09], [-13.37, 1.27, 13.42], [-13.32, 5.2, 15.83], [-0.95, 2.69, 6.52], [-0.0, 4.03, 8.74], [-0.95, 2.69, 11.09], [-0.02, 3.97, 13.45], [-0.92, 2.68, 15.94], [-5.29, 2.7, 29.46], [-7.29, 0.31, 29.48], [-4.7, 1.13, 27.72], [-4.2, 4.01, 27.74], [-6.92, 3.04, 27.71], [-7.25, 0.35, 26.04], [-8.32, 3.34, 25.35], [-5.22, 2.79, 24.98], [-7.7, 1.91, 23.27], [-7.3, 4.57, 23.28], [-5.71, 0.17, 23.21], [-5.26, 2.66, 21.4], [-7.12, 0.39, 21.03], [-8.25, 3.44, 21.01], [-5.76, 0.47, 18.89], [-5.27, 2.67, 17.65], [-3.26, 4.36, 17.62], [-2.91, 1.65, 18.75], [-0.21, 4.5, 29.46], [-2.22, 2.1, 29.48], [0.37, 2.92, 27.72], [-0.07, 0.42, 27.74], [-1.85, 4.83, 27.71], [-2.18, 2.14, 26.04], [-3.24, 5.13, 25.35], [-0.15, 4.58, 24.98], [-2.62, 3.7, 23.27], [-3.18, 0.98, 23.28], [-0.64, 1.97, 23.21], [-0.01, 4.71, 21.49], [-2.06, 2.17, 21.03], [-3.04, 4.86, 20.84], [-0.55, 0.9, 17.95], [-0.87, 3.92, 18.2], [-12.46, 0.36, 18.52], [-12.53, 3.32, 18.35], [-10.36, 0.91, 29.46], [-11.41, 3.89, 29.48], [-8.83, 4.71, 27.72], [-9.27, 2.22, 27.74], [-11.99, 1.25, 27.71], [-11.37, 3.94, 26.04], [-13.39, 1.54, 25.35], [-10.29, 0.99, 24.98], [-12.77, 0.12, 23.27], [-12.37, 2.77, 23.28], [-9.83, 3.76, 23.21], [-10.28, 1.12, 21.15], [-11.29, 4.16, 20.96], [-13.38, 1.73, 20.88], [-9.93, 3.65, 18.68], [-10.33, 1.29, 17.77], [-7.82, 1.88, 18.15], [-7.3, 4.59, 18.33]], "relaxed_positions_A": [[-10.46, 5.38, 6.52], [-10.46, 1.34, 8.74], [-11.41, 0.0, 11.09], [-10.49, 1.34, 13.39], [-10.49, 5.42, 15.88], [-12.37, 2.69, 6.52], [-11.41, 4.03, 8.74], [-12.36, 2.69, 11.09], [-11.43, 4.02, 13.43], [-12.39, 2.59, 15.76], [-7.61, 5.38, 6.52], [-7.61, 1.34, 8.74], [-8.56, 0.0, 11.09], [-7.61, 1.35, 13.36], [-8.54, 0.07, 15.75], [-9.51, 2.69, 6.52], [-8.56, 4.03, 8.74], [-9.51, 2.69, 11.09], [-8.56, 4.05, 13.38], [-9.51, 2.75, 15.58], [-4.76, 5.38, 6.52], [-4.76, 1.34, 8.74], [-5.71, 0.0, 11.09], [-4.74, 1.33, 13.39], [-5.68, -0.02, 15.75], [-6.66, 2.69, 6.52], [-5.71, 4.03, 8.74], [-6.66, 2.69, 11.09], [-5.67, 4.06, 13.36], [-6.6, 2.81, 15.63], [-1.9, 5.38, 6.52], [-1.9, 1.34, 8.74], [-2.85, 0.0, 11.09], [-1.88, 1.33, 13.41], [-2.82, -0.04, 15.7], [-3.81, 2.69, 6.52], [-2.86, 4.03, 8.74], [-3.8, 2.69, 11.09], [-2.83, 4.01, 13.37], [-3.73, 2.61, 15.74], [0.95, 5.38, 6.52], [-13.32, 1.34, 8.74], [0.0, 0.0, 11.09], [-13.31, 1.32, 13.43], [-13.33, 5.27, 15.83], [-0.95, 2.69, 6.52], [-0.0, 4.03, 8.74], [-0.95, 2.69, 11.09], [0.02, 4.01, 13.39], [-0.92, 2.63, 15.73], [-5.51, 2.01, 29.78], [-7.51, -0.38, 29.8], [-4.93, 0.44, 28.04], [-4.42, 3.32, 28.06], [-7.14, 2.35, 28.02], [-7.48, -0.34, 26.36], [-8.54, 2.65, 25.67], [-5.44, 2.1, 25.3], [-7.92, 1.22, 23.59], [-7.53, 3.88, 23.6], [-5.94, -0.51, 23.53], [-5.45, 2.13, 21.86], [-7.5, -0.29, 21.47], [-8.66, 2.74, 20.8], [-4.93, 0.88, 17.89], [-5.02, 3.44, 17.74], [-2.55, 4.16, 17.72], [-2.2, 1.46, 18.96], [-0.44, 3.81, 29.78], [-2.44, 1.41, 29.8], [0.14, 2.23, 28.04], [-0.3, -0.27, 28.06], [-2.07, 4.15, 28.02], [-2.4, 1.46, 26.36], [-3.47, 4.44, 25.67], [-0.37, 3.89, 25.3], [-2.85, 3.02, 23.59], [-3.41, 0.29, 23.6], [-0.87, 1.28, 23.53], [-0.36, 4.0, 21.95], [-2.42, 1.53, 21.34], [-3.44, 4.5, 20.78], [0.85, 1.23, 17.76], [-0.13, 3.83, 17.8], [-11.4, -0.02, 19.06], [-11.89, 3.33, 18.89], [-10.58, 0.22, 29.78], [-11.64, 3.21, 29.8], [-9.05, 4.03, 28.04], [-9.49, 1.53, 28.06], [-12.22, 0.56, 28.02], [-11.6, 3.25, 26.36], [-13.61, 0.85, 25.67], [-10.52, 0.31, 25.3], [-12.99, -0.57, 23.59], [-12.6, 2.09, 23.6], [-10.06, 3.07, 23.53], [-10.5, 0.42, 22.02], [-11.51, 3.56, 21.35], [-13.56, 1.08, 20.96], [-8.84, 3.97, 17.67], [-9.95, 1.43, 17.7], [-7.34, 1.85, 17.66], [-6.73, 5.0, 19.16]], "largest_force_eV_per_A": 0.078}, "notes_on_the_results": {"warnings": ["The joined cell has rearranged, moving an atom of Ru in LaRu₂ by 3.5 Å, and another search could end elsewhere."]}, "run_times": ["structure search with the learned potential PET-MAD and D3 (104 atoms): 368 s on 16 vCPUs (AMD EPYC).", "r²SCAN+rVV10 relaxation of a slab in our DFT code, 2 runs (50 to 104 atoms): 27 to 1,636 s each on 16 vCPUs (AMD EPYC, Intel Xeon).", "r²SCAN+rVV10 single point of a slab in our DFT code, 2 runs (50 to 104 atoms): 11 to 238 s each on 16 vCPUs (AMD EPYC, Intel Xeon).", "r²SCAN+rVV10 relaxation of a slab in our DFT code, 4 runs (54 to 104 atoms): 734 to 4,429 s each on 16 vCPUs (Intel Xeon).", "r²SCAN+rVV10 single point of a slab in our DFT code, 3 runs (54 to 104 atoms): 234 to 1,253 s each on 16 vCPUs (Intel Xeon)."]}